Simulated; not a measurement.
{"formula": "CuSc2B4O10", "space_group": "P2_1/c", "property": "dielectric response", "method": {"name": "r²SCAN finite displacements for the vibrations and the Born charges, by forces and Berry phases, and HSE06 perturbation theory for the electronic permittivity, at 0 K, in its magnetic order", "program": "dft", "known_error": "In our tests of this method on magnetic insulators in which HSE06 gave a value, most of them with a U, the electronic permittivity was typically 5% from the measured one (12 crystals, whose mean errors reached 10%), and the static one typically 7% (15, many measured at room temperature, whose mean errors reached 21%)."}, "notes": ["Perturbation theory here doesn't take r²SCAN with spin, so the electronic permittivity is HSE06's, on the same structure.", "The indices and the reflectance, at normal incidence, hold well below the gap and above the vibrations, and the polarisability is by Clausius and Mossotti's relation. A single permittivity is a mean over directions, and the single index and the reflectance follow from the mean electronic permittivity. The principal indices are listed lowest first, and the birefringence is their spread.", "Tensors have x along a and y in the plane of a and b, and a Born tensor is that of the atom at its site's listed position, with a row for each direction of the field. An element's sites are numbered in the structure's order.", "The listed frequencies are harmonic, at Γ and transverse, with each degenerate set given once. Stability away from Γ wasn't calculated.", "The remaining notes are on the crystal's structure and ground state.", "r²SCAN can choose the wrong magnetic order, or give one to a crystal that really has none."], "caution": "The crystal's structure or ground state is in some doubt; see the notes after the results.", "values": {"static_permittivity": 11.4, "electronic_permittivity": 3.65, "ionic_permittivity": 7.78, "refractive_index": 1.91, "principal_refractive_indices": [1.874, 1.913, 1.942], "birefringence": 0.068, "reflectance_below_the_gap": 0.098, "electronic_polarisability_Å3_per_formula_unit": 16.0, "static_permittivity_tensor": [[10.6, 0, 0], [0, 13.0, 0], [0, 0, 10.6]], "electronic_permittivity_tensor": [[3.66, 0, 0], [0, 3.51, 0], [0, 0, 3.77]], "born_charges_e": [{"site": "Cu", "mean": 1.92, "tensor": [[2.08, -0.02, -0.11], [0.12, 1.69, 0.17], [-0.03, 0.13, 1.98]]}, {"site": "Sc", "mean": 3.79, "tensor": [[3.51, -0.22, 0.05], [0.03, 3.7, -0.07], [0.02, -0.18, 4.16]]}, {"site": "B1", "mean": 2.74, "tensor": [[2.89, 0.1, 0.02], [0.12, 2.76, -0.11], [-0.17, 0.02, 2.57]]}, {"site": "B2", "mean": 2.44, "tensor": [[2.82, 0.32, -0.17], [-0.03, 2.21, 0.06], [0.14, -0.06, 2.3]]}, {"site": "O1", "mean": -1.91, "tensor": [[-2.4, 0.01, 0], [-0.12, -1.63, 0.11], [-0.12, 0.2, -1.71]]}, {"site": "O2", "mean": -2.13, "tensor": [[-2.15, -0.68, 0.27], [-0.79, -2.0, -0.11], [0.39, -0.16, -2.24]]}, {"site": "O3", "mean": -1.94, "tensor": [[-1.76, 0.12, 0.01], [-0.13, -2.35, -0.31], [-0.06, -0.27, -1.7]]}, {"site": "O4", "mean": -1.97, "tensor": [[-1.95, -0.39, 0.22], [-0.22, -1.67, 0.31], [0.06, 0.32, -2.3]]}, {"site": "O5", "mean": -1.98, "tensor": [[-2.0, 0.1, -0.35], [0.12, -1.87, -0.28], [-0.24, -0.34, -2.07]]}], "infrared_active_frequencies_cm-1": [122, 128, 139, 174, 191, 215, 215, 236, 245, 269, 286, 303, 307, 319, 340, 346, 351, 374, 408, 413, 430, 483, 501, 508, 532, 556, 591, 597, 607, 628, 654, 662, 677, 687, 737, 769, 784, 793, 819, 838, 886, 889, 897, 970, 990, 1018, 1029, 1032, 1065, 1095, 1114], "permittivity_that_each_adds": [0.26, 0.03, 0.63, 0.0, 0.36, 0.17, 0.03, 0.17, 0.13, 0.24, 1.1, 0.99, 0.14, 0.42, 0.01, 0.69, 0.0, 0.04, 0.0, 0.14, 0.02, 0.04, 0.03, 0.0, 0.14, 0.01, 0.08, 0.01, 0.13, 0.01, 0.0, 0.09, 0.03, 0.0, 0.0, 0.55, 0.02, 0.03, 0.03, 0.02, 0.36, 0.12, 0.01, 0.08, 0.04, 0.04, 0.0, 0.01, 0.0, 0.0, 0.37], "other_optical_frequencies_cm-1": [158, 183, 197, 202, 217, 229, 262, 266, 283, 294, 318, 341, 343, 358, 365, 408, 417, 425, 429, 464, 473, 494, 509, 521, 581, 587, 630, 637, 675, 696, 713, 743, 765, 775, 783, 796, 840, 885, 912, 958, 970, 1020, 1034, 1050, 1057, 1067, 1080, 1106], "highest_polar_longitudinal_frequency_cm-1": 1306}, "structure": {"cell": {"a": 4.453, "b": 7.018, "c": 9.124, "beta": 90.74}, "sites": [["Cu", "2a", 0, 0, 0], ["Sc", "4e", 0.0052, 0.0937, 0.6604], ["B", "4e", 0.4637, 0.2263, 0.4249], ["B", "4e", 0.47, 0.5962, 0.3307], ["O", "4e", 0.208, 0.0895, 0.1719], ["O", "4e", 0.2209, 0.105, 0.4642], ["O", "4e", 0.3206, 0.0933, 0.8611], ["O", "4e", 0.3348, 0.6542, 0.1895], ["O", "4e", 0.3542, 0.7282, 0.4427]], "relaxed_in": "r²SCAN", "starting_structure": "a calculated one from the Open Quantum Materials Database"}, "ground_state": {"method": "r²SCAN", "program": "dft", "energy_above_hull_meV_per_atom": 11, "magnetic_order": "antiferromagnetic", "kind_of_order_is_decided_in_this_method": false}, "notes_on_the_results": {"notes": ["Of the 7.78 that the ions add to the mean permittivity, 1.10 comes from the vibration at 286 cm⁻¹ (kinetic energy 64% Sc and 29% O), 0.99 from that at 303 cm⁻¹ (46% Sc and 36% O) and 0.69 from that at 346 cm⁻¹ (49% O, 33% Cu and 13% Sc). The lowest vibration that adds 0.1 or more is at 122 cm⁻¹ (59% Sc, 21% O and 19% Cu), and adds 0.26. The polar vibrations' mean frequency, weighted by what each adds and taken over inverse squares, is 260 cm⁻¹.", "The lowest optical vibration's kinetic energy is 59% Sc, 21% O and 19% Cu, and the highest one's 79% B and 20% O.", "The structure's symmetry forbids piezoelectricity.", "For comparison, the crystal was relaxed again and calculated wholly in PBEsol, with a U of 7 eV on Cu. Its volume there is 0.5% smaller. Its gap on the k-mesh is then 2.07 eV. That gives a mean electronic permittivity of 4.27 and a static one of 12.1, with the lowest vibration at 120 cm⁻¹. That relaxation, and any run in PBEsol with phonons or Berry phases, count in this record's times, but not in its values.", "The remaining notes are on the crystal's structure and ground state.", "The magnetic order is undecided, since the lowest states are too close to rank with confidence.", "The gap depends on the order: in r²SCAN and on the same k-points, another state, with a net moment of 1.0 μB per formula unit, has a gap that is 0.08 eV narrower.", "Without a U, the gap in r²SCAN of a compound with moments on an open d shell can be several times too narrow."]}, "run_times": {"this_property": ["r²SCAN finite-difference Γ-point phonons with their ground state (34 atoms, 48 k-points, spin-polarised): 19 min on 16 vCPUs (AMD EPYC).", "r²SCAN single point with Berry-phase polarisation, 52 runs (34 atoms, 112 k-points, spin-polarised): 34 to 90 s each on 16 vCPUs, summing to 48 min.", "HSE06 single point (34 atoms, 16 k-points, spin-polarised): 43 s on 16 vCPUs (AMD EPYC).", "HSE06 DFPT permittivity and Born charges with their ground state (34 atoms, 16 k-points, further k-points of its own for the field's response, spin-polarised): 7.3 min on 32 vCPUs (Intel Xeon).", "PBEsol+U single point, 3 runs (34 atoms, spin-polarised): from 11 s (36 k-points) to 28 s (144 k-points) on 16 vCPUs (AMD EPYC), summing to 52 s.", "PBEsol+U search for the lowest filling of the orbitals (34 atoms, 8 k-points, spin-polarised, light settings): 31 s on 4 vCPUs (AMD EPYC).", "PBEsol+U relaxation (34 atoms, 36 k-points, spin-polarised, 6 steps): 19 s on 16 vCPUs (AMD EPYC).", "PBEsol+U single point with band energies, 2 runs (34 atoms, 144 k-points, spin-polarised): 40 s (bands at 43 k-points) and 51 s (bands at 148 k-points) on 16 vCPUs (AMD EPYC).", "PBEsol+U DFPT Γ-point phonons, permittivity and Born charges with their ground state (34 atoms, 48 k-points, further k-points of its own for the field's response, spin-polarised): 5.6 min on 16 vCPUs (Intel Xeon).", "Together these used 24 vCPU-hours."]}}